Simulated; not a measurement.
{"formula": "K3NbS4", "space_group": "Pnma", "property": "surface energy and band edges", "of": {"face": "(0 0 1)", "termination": "KS, with 2 S at 0.30 Å, Nb at 0.92 Å and 2 K at 2.76 Å beneath it as cut"}, "method": {"name": "r²SCAN+rVV10 on a slab, with HSE06 for the band edges that are marked so", "program": "dft", "known_error": "In our tests on ten faces, ionisation energies were on average 0.4 eV off in HSE06 and 0.8 in r²SCAN, and up to 1.1 and 1.7 too low (MgO), and seven faces' affinities 0.3 and 0.4 eV off on average, and up to 0.9 and 1.2; the surface energy is untested."}, "notes": ["The band edges are the crystal's own, and leave out the face's states in the gap.", "The cut isn't flat, but goes round some atoms.", "The cut breaks 20.4 K–S (3.21 to 3.66 Å) bonds per nm², for the two new faces together.", "The slab is bare and stoichiometric. A learned potential (PET-OMat) chose its cut and starting positions, from which r²SCAN+rVV10 relaxed it, with its middle held. A reconstruction may have been missed.", "The remaining notes are on the crystal's structure and ground state.", "The gap in r²SCAN+rVV10 is typically 20 to 30% too narrow, by our tests."], "structure": {"cell": {"a": 9.24, "b": 10.614, "c": 9.349}, "sites": [["K", "4c", 0.1346, 0.25, 0.0827], ["K", "8d", 0.0564, 0.5443, 0.289], ["Nb", "4c", 0.2138, 0.25, 0.5139], ["S", "4c", 0.1916, 0.25, 0.7561], ["S", "4c", 0.4879, 0.25, 0.0852], ["S", "8d", 0.1661, 0.5726, 0.9479]], "relaxed_in": "r²SCAN+rVV10", "starting_structure": "a calculated one from the Materials Project", "slab": {"atoms": 96, "thickness_A": 28.0, "surface_cell": {"a": 9.24, "b": 10.61, "gamma": 90.0}}}, "values": {"surface_energy_J_per_m2": 0.43, "ionisation_energy_eV": 6.11, "electron_affinity_eV": 3.43, "ionisation_energy_hse06_eV": 6.46, "electron_affinity_hse06_eV": 3.15, "gap_at_face_eV": 2.07, "filled_surface_states_above_valence_top_eV": 0.61, "tensile_surface_stress_averaged_over_directions_N_per_m": 0.3, "outer_atoms_move_out_from_slab_middle_A": {"K": 0.27, "S": -0.18}}, "ground_state": {"method": "r²SCAN+rVV10", "program": "dft", "energy_above_hull_meV_per_atom": 0, "magnetic_order": "none"}, "notes_on_the_results": {"notes": ["Another cut of this face gives 0.32 J/m².", "Another cut of this face gives 0.38 J/m²."]}, "run_times": {"this_property": ["The learned potential PET-OMat, first guess at the structure, which DFT may not use (32 atoms): 14 s on 4 vCPUs (AMD EPYC).", "The learned potential PET-OMat, screening and relaxations of candidate slabs, 3 runs (at most 128 atoms): from 51 s (1 face) to 12 min (14 faces) on 16 vCPUs (AMD EPYC), summing to 15 min.", "r²SCAN+rVV10 relaxation in a fixed cell, 12 runs (4 k-points, cell with vacuum): from 36 s (32 atoms, 6 steps) to 2.0 min (96 atoms, 6 steps) on 16 vCPUs (Intel Xeon), summing to 16 min.", "r²SCAN+rVV10 single point, 21 runs: from 14 s (32 atoms, 18 k-points) to 2.2 min (96 atoms, 6 k-points, cell with vacuum) on 16 vCPUs, summing to 15 min.", "r²SCAN+rVV10 single point with band energies, 7 runs: from 12 s (32 atoms, 3×3×3 k-mesh, bands at 1 k-point) to 2.9 min (96 atoms, 6 k-points, bands at 12 k-points, cell with vacuum) on 16 vCPUs (Intel Xeon), summing to 12 min.", "r²SCAN+rVV10 single point with band energies (32 atoms, 8 k-points, bands at 1 k-point): 20 s on 4 vCPUs (Intel Xeon).", "HSE06 single point (32 atoms, 8 k-points): 25 s on 32 vCPUs (Intel Xeon).", "HSE06 single point, 6 runs (cell with vacuum): from 64 s (32 atoms, 4 k-points) to 4.8 min (64 atoms, 4 k-points) on 16 vCPUs (Intel Xeon), summing to 18 min.", "Together these used 20 vCPU-hours.", "These runs were for 6 cuts of its faces together."]}}